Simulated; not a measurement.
{"formula": "B6O", "space_group": "R-3m", "property": "infrared spectrum", "method": {"name": "r²SCAN, from the harmonic vibrations at Γ and the Born charges", "program": "dft", "known_error": "In our tests of r²SCAN on 200 measured infrared and Raman lines of 41 crystals, half of the frequencies were within 1.6% and nine in ten within 7%, soft ones worst, but no intensity was compared with a measurement."}, "notes": ["By symmetry, the optical modes are 5A1g + 7Eg, seen in Raman spectra alone; 4A2u + 6Eu, seen in infrared spectra alone; and 2A1u + 2A2g, seen in neither.", "The lines are at their harmonic, transverse frequencies. Stability away from Γ wasn't calculated. Only some are described one by one, mostly the strongest. Intensities are areas, averaged over directions and for a mole of the formula as it's written. A relative one has the largest as 100, and is null where symmetry forbids the line. Brackets give the direction of the field that is absorbed. Only the main shares of the kinetic energy are given. A line with no motion named may still stretch bonds.", "The remaining notes are on the crystal's structure and ground state.", "The gap in r²SCAN is typically 20 to 30% too narrow, by our tests."], "structure": {"cell": {"a": 5.372, "c": 12.28}, "sites": [["B", "18h", 0.1104, 0.8896, 0.3875], ["B", "18h", 0.1581, 0.8419, 0.1404], ["O", "6c", 0, 0, 0.122]], "relaxed_in": "r²SCAN", "starting_structure": "a measured one from the Crystallography Open Database"}, "values": {"infrared_active_lines": 10, "strongest_line_cm-1": 1042, "its_intensity_km_per_mol": 1575, "total_intensity_km_per_mol": 1925, "highest_polar_longitudinal_frequency_cm-1": 1113, "lines": [{"frequency_cm-1": 383, "symmetry": "A1g", "relative_intensity": null, "raman_active": true, "kinetic_energy": "O 94%"}, {"frequency_cm-1": 728, "symmetry": "Eu (⊥ c)", "relative_intensity": 3, "raman_active": false, "kinetic_energy": "B 83%, O 17%"}, {"frequency_cm-1": 798, "symmetry": "A2u (∥ c)", "relative_intensity": 3, "raman_active": false, "kinetic_energy": "B 100%", "motion": "stretches B–B"}, {"frequency_cm-1": 893, "symmetry": "Eu (⊥ c)", "relative_intensity": 13, "raman_active": false, "kinetic_energy": "B 66%, O 34%", "motion": "bends B₃O groups"}, {"frequency_cm-1": 1042, "symmetry": "Eu (⊥ c)", "relative_intensity": 100, "raman_active": false, "kinetic_energy": "B 81%, O 19%", "motion": "stretches B–O antisymmetrically"}, {"frequency_cm-1": 1152, "symmetry": "A1g", "relative_intensity": null, "raman_active": true, "kinetic_energy": "B 100%", "motion": "stretches B–B"}], "all_absorbing_lines_cm-1": [417, 564, 601, 728, 798, 800, 893, 912, 1042, 1051], "their_relative_intensities": [1, 0, 0, 3, 3, 1, 13, 0, 100, 0]}, "ground_state": {"method": "r²SCAN", "program": "dft", "energy_above_hull_meV_per_atom": 0, "magnetic_order": "none"}, "notes_on_the_results": {"notes": ["The Born charges, as means over directions and each element's atoms, are 0.32 for B and −1.93 for O."]}, "run_times": {"this_property": ["r²SCAN DFPT Γ-point phonons, permittivity and Born charges with their ground state (14 atoms, 175 k-points, 288-point k-mesh for the field's response in a reduced basis): 2.3 min on 16 vCPUs (Intel Xeon)."]}}